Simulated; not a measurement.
{"formula": "InAsO3", "space_group": "R3m", "property": "spin–orbit splittings at the band edges", "method": {"name": "r²SCAN with spin–orbit coupling", "program": "dft", "known_error": "In our tests on 11 semiconductors with no atom heavier than tellurium, r²SCAN's split-off energies were typically 5% under the measured ones (in Carrier and Wei, arXiv:cond-mat/0403409), while its gaps are usually too narrow, and its spin splittings have had only one test against measurement (Sakano et al., arXiv:1205.3005)."}, "notes": ["The bands, and so the gap, were made self-consistent with spin–orbit coupling, with no atom moved.", "Coordinates of k are in the reciprocal axes of the conventional cell.", "The remaining notes are on the crystal's structure and ground state.", "The gap in r²SCAN is typically 20 to 30% too narrow, by our tests."], "structure": {"cell": {"a": 5.813, "c": 7.986}, "sites": [["In", "3a", 0, 0, 0], ["As", "3a", 0, 0, 0.3554], ["O", "9b", 0.1885, 0.8115, 0.8898]], "relaxed_in": "r²SCAN", "starting_structure": "a calculated one from the Alexandria database"}, "values": {"r²SCAN_gap_without_the_coupling_eV": 3.4, "r²SCAN_gap_with_the_coupling_eV": 3.4, "valence_top_at": "zone-boundary point k = (0, 0, 1.5)", "conduction_bottom_at": "Γ", "valence_spin_splitting_meV": 0, "valence_spin_splitting_coefficient_α_eV_Å": "under 0.05", "conduction_spin_splitting_meV": 0, "conduction_spin_splitting_coefficient_α_eV_Å": "under 0.05"}, "ground_state": {"method": "r²SCAN", "program": "dft", "energy_above_hull_meV_per_atom": 39, "magnetic_order": "none"}, "notes_on_the_results": {"notes": ["Without the coupling, neither edge is a threefold level that lies clear of the other bands, so no split-off energy is given.", "Spins at the valence edge: the band's two branches lie within 1 meV of each other. Near the zone-boundary point k = (0, 0, 1.5) they have no splitting that is linear in k, or one with a coefficient under 0.05 eV Å.", "Spins at the conduction edge: the band's two branches lie within 1 meV of each other. Near Γ they have no splitting that is linear in k, or one with a coefficient under 0.05 eV Å. The fit gives about 0.023, which is too small to be resolved here."]}, "run_times": {"this_property": ["r²SCAN+SOC single point with band energies (5 atoms, 112 k-points, with a search for the band edges over many further k-points): 8 s on 16 vCPUs (AMD EPYC)."]}}